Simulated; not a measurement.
{"formula": "SrAgMgF6", "space_group": "P4_2nm", "property": "electric field gradients and quadrupole couplings", "method": {"name": "r²SCAN", "program": "dft", "known_error": "In our tests on 74 crystals, none a known magnet or with a U, 83 quadrupole couplings lay typically 10% from the measured ones, but small ones can be far off, and in four salts with nearly degenerate d orbitals Fe's Mössbauer splittings were mostly 1.6 to 3 times too large."}, "notes": ["The gradients are for atoms at rest. Vzz is the tensor's principal value of largest size. A coupling is the size of eQVzz/h, for the isotope's tabulated quadrupole moment Q (Stone, IAEA, INDC(NDS)-0833, 2021). A site's number counts its element's sites in the structure's order.", "The gradients are those of the magnetic state, whose order, uneven filling of the orbitals or slight distortion can give a site a gradient or an asymmetry that the structure's symmetry forbids. Where it makes a site's atoms differ, the largest is given. An NQR line leaves out the hyperfine field of that order, which would split it.", "The remaining notes are on the crystal's structure and ground state.", "r²SCAN can choose the wrong magnetic order, or give one to a crystal that really has none."], "caution": "Some of these results are doubtful; see the notes after them.", "values": {"sites": {"Ag": {"Vzz_1e21_V_per_m2": 27.1, "asymmetry": 0.13}, "Sr": {"Vzz_1e21_V_per_m2": -6.61, "asymmetry": 0.96, "isotope": "87Sr", "quadrupole_coupling_size_MHz": 48.7, "highest_NQR_line_MHz": 7.48}, "Mg": {"Vzz_1e21_V_per_m2": -1.28, "asymmetry": 0.67, "Vzz_axis": "at right angles to c (towards a neighbouring F)", "isotope": "25Mg", "quadrupole_coupling_size_MHz": 6.14, "highest_NQR_line_MHz": 1.72}, "F1": {"Vzz_1e21_V_per_m2": 4.8, "asymmetry": 0.26}, "F2": {"Vzz_1e21_V_per_m2": 12.3, "asymmetry": 0.3}, "F3": {"Vzz_1e21_V_per_m2": 6.42, "asymmetry": 0.63}}}, "structure": {"cell": {"a": 5.027, "c": 10.463}, "sites": [["Ag", "2a", 0, 0, 0], ["Sr", "2a", 0, 0, 0.3261], ["Mg", "2a", 0, 0, 0.6641], ["F", "4c", 0.1748, 0.1748, 0.8108], ["F", "4c", 0.204, 0.204, 0.5163], ["F", "4c", 0.2255, 0.2255, 0.154]], "relaxed_in": "r²SCAN", "starting_structure": "a calculated one from the Alexandria database"}, "ground_state": {"method": "r²SCAN", "program": "dft", "energy_above_hull_meV_per_atom": 119, "magnetic_order": "antiferromagnetic"}, "notes_on_the_results": {"notes": ["Where the asymmetry is near 1, Vzz's sign and axis say little.", "The remaining notes are on the crystal's structure and ground state.", "Without a U, the gap in r²SCAN of a compound with moments on an open d shell can be several times too narrow."]}, "run_times": {"this_property": ["r²SCAN single point with electric field gradients (36 atoms, 72 k-points, spin-polarised): 86 s on 16 vCPUs (AMD EPYC)."]}}